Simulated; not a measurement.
{"formula": "BaGd2PdO5", "space_group": "P4/mbm", "property": "dielectric response", "method": {"name": "r²SCAN finite displacements for the vibrations and the Born charges, by forces and Berry phases, and HSE06 perturbation theory for the electronic permittivity, at 0 K, in its magnetic order", "program": "dft", "known_error": "In our tests of this method on magnetic insulators in which HSE06 gave a value, most of them with a U, the electronic permittivity was typically 5% from the measured one (12 crystals, whose mean errors reached 10%), and the static one typically 7% (15, many measured at room temperature, whose mean errors reached 21%)."}, "notes": ["Perturbation theory here doesn't take r²SCAN with spin, so the electronic permittivity is HSE06's, on the same structure.", "The indices and the reflectance, at normal incidence, hold well below the gap and above the vibrations, and the polarisability is by Clausius and Mossotti's relation. A single permittivity is a mean over directions, and the single index and the reflectance follow from the mean electronic permittivity. The principal indices are listed lowest first, and the birefringence is their spread.", "Tensors have x along a and y in the plane of a and b, and a Born tensor is that of the atom at its site's listed position, with a row for each direction of the field. An element's sites are numbered in the structure's order.", "The listed frequencies are harmonic, at Γ and transverse, with each degenerate set given once. Stability away from Γ wasn't calculated.", "The remaining notes are on the crystal's structure and ground state.", "The gap in r²SCAN is typically 20 to 30% too narrow, by our tests.", "r²SCAN can choose the wrong magnetic order, or give one to a crystal that really has none."], "values": {"static_permittivity": 24.6, "electronic_permittivity": 4.77, "ionic_permittivity": 19.8, "refractive_index": 2.18, "principal_refractive_indices": [2.152, 2.152, 2.248], "birefringence": 0.096, "reflectance_below_the_gap": 0.138, "electronic_polarisability_Å3_per_formula_unit": 17.1, "static_permittivity_tensor": [[25.3, 0, 0], [0, 25.3, 0], [0, 0, 23.2]], "electronic_permittivity_tensor": [[4.63, 0, 0], [0, 4.63, 0], [0, 0, 5.05]], "born_charges_e": [{"site": "Ba", "mean": 2.86, "tensor": [[2.9, -0.09, 0], [0.09, 2.9, 0], [0, 0, 2.77]]}, {"site": "Gd", "mean": 4.26, "tensor": [[4.31, 0.5, 0], [0.5, 4.31, 0], [0, 0, 4.15]]}, {"site": "Pd", "mean": 1.14, "tensor": [[0.39, -1.02, 0], [-1.02, 0.39, 0], [0, 0, 2.66]]}, {"site": "O1", "mean": -2.73, "tensor": [[-3.03, 0.35, 0], [-0.35, -3.03, 0], [0, 0, -2.14]]}, {"site": "O2", "mean": -2.45, "tensor": [[-2.22, -0.35, 0.46], [-0.35, -2.22, 0.46], [0.66, 0.66, -2.9]]}], "infrared_active_frequencies_cm-1": [91, 91, 96, 128, 143, 186, 202, 223, 277, 320, 333, 355, 426, 585, 649], "permittivity_that_each_adds": [0.41, 3.54, 0.04, 6.92, 0.41, 1.36, 0.58, 3.46, 0.89, 0.0, 0.87, 0.46, 0.02, 0.57, 0.29], "other_optical_frequencies_cm-1": [71, 87, 109, 111, 135, 149, 157, 160, 168, 223, 226, 239, 248, 295, 353, 357, 377, 387, 577, 604, 685, 697], "highest_polar_longitudinal_frequency_cm-1": 707}, "structure": {"cell": {"a": 6.608, "c": 5.882}, "sites": [["Ba", "2a", 0, 0, 0], ["Gd", "4h", 0.1736, 0.6736, 0.5], ["Pd", "2d", 0, 0.5, 0], ["O", "2b", 0, 0, 0.5], ["O", "8k", 0.3586, 0.8586, 0.2548]], "relaxed_in": "r²SCAN", "starting_structure": "a measured one from the Crystallography Open Database"}, "ground_state": {"method": "r²SCAN", "program": "dft", "energy_above_hull_meV_per_atom": 0, "magnetic_order": "antiferromagnetic"}, "notes_on_the_results": {"notes": ["Of the 19.8 that the ions add to the mean permittivity, 6.92 comes from the vibration at 128 cm⁻¹ (kinetic energy 49% Pd, 18% Ba, 17% O and 16% Gd), 3.54 from that at 91 cm⁻¹ (73% Ba, 13% Pd and 10% O) and 3.46 from that at 223 cm⁻¹ (74% O and 23% Pd). The lowest vibration that adds 0.1 or more is at 91 cm⁻¹ (81% Ba and 13% Pd), and adds 0.41. The polar vibrations' mean frequency, weighted by what each adds and taken over inverse squares, is 136 cm⁻¹.", "The lowest optical vibration's kinetic energy is 100% Gd, and the highest one's 99% O.", "The structure's symmetry forbids piezoelectricity.", "For comparison, the crystal was relaxed again and calculated wholly in PBEsol. Its volume there is 2.5% smaller. Its gap on the k-mesh is then 2.21 eV. That gives a mean electronic permittivity of 6.02 and a static one of 27.2, with the lowest vibration at 71 cm⁻¹. That relaxation, and any run in PBEsol with phonons or Berry phases, count in this record's times, but not in its values."]}, "run_times": {"this_property": ["r²SCAN finite-difference Γ-point phonons with their ground state (18 atoms, 54 k-points, spin-polarised): 4.0 min on 16 vCPUs (AMD EPYC).", "r²SCAN single point with Berry-phase polarisation, 14 runs (18 atoms, 5×5×5 k-mesh, spin-polarised): 14 to 46 s each on 16 vCPUs (AMD EPYC), summing to 6.9 min.", "HSE06 single point (18 atoms, 3×3×3 k-mesh, spin-polarised): 37 s on 16 vCPUs (AMD EPYC).", "HSE06 DFPT permittivity and Born charges with their ground state (18 atoms, 3×3×3 k-mesh, further k-points of its own for the field's response, spin-polarised): 5.0 min on 32 vCPUs (Intel Xeon).", "PBEsol single point, 2 runs (18 atoms, spin-polarised): 13 s (36 k-points) and 32 s (144 k-points) on 4 vCPUs (AMD EPYC).", "PBEsol relaxation (18 atoms, 36 k-points, spin-polarised, 6 steps): 34 s on 4 vCPUs (AMD EPYC).", "PBEsol single point with band energies, 3 runs (18 atoms, 144 k-points, spin-polarised): from 19 s (bands at 37 k-points) to 22 s (bands at 55 k-points) on 16 vCPUs (AMD EPYC), summing to 62 s.", "PBEsol DFPT Γ-point phonons, permittivity and Born charges with their ground state (18 atoms, 54 k-points, further k-points of its own for the field's response, spin-polarised): 2.3 min on 16 vCPUs (AMD EPYC).", "Together these used 6.7 vCPU-hours."]}}